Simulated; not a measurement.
{"material": "amorphous Al₄₉Si₃₂P₁₉ oxide", "family": "silicate glasses and oxynitrides", "design": {"base": "Al", "second": "P", "second_percent": 19, "third": "Si", "third_percent": 32, "fourth": null, "fourth_percent": 0, "nitrogen": 0}, "nominal_atomic_percent": {"Al": 17.19, "O": 64.91, "P": 6.67, "Si": 11.23}, "method": "One cell of this glass, which learned potentials quenched from the melt and DFT then relaxed. One cell's values scatter about the glass's. Springs kept the hot anions from pairing. So fast a quench leaves more disorder than a real glass has, and the composition may really crystallise or unmix. VASP then calculated the cells in r²SCAN+rVV10 at one k-point, without spin. A cell counts as relaxed if no force is over 0.15 eV/Å. A learned potential proposes how the ions follow a strain or a field, and directions in which it slides are pinned. That can leave one cell's modulus a fifth too high. The moduli are Voigt's averages, an upper bound. Neighbours are counted within 1.32 times the cation's usual distance to its three nearest anions, and their means are over the cations. The mean bond length averages each kind of bond's median. The formation energy is from the elements' crystals and molecules, whose runs had their own cutoff and k-meshes, with no correction. The electrons' responses are plain r²SCAN's. The spectrum is of independent electrons on a finer mesh, with the empty bands raised by HSE06's shift. Tauc's line is fitted where α is 30,000 to 200,000 per cm, and no gap is given where it ends well below the cells' lowest transitions. The index is at 633 nm, from ε∞ in a finite field, with that spectrum's dispersion.", "check_against_measurements": {"summary": "Against measurements on dense films and bulk glasses of oxides and oxynitrides, this method's mean error, and its root-mean-square error in a change, were: density 1% low and 5% (45 cases); Young's modulus 18% low and 21% (29 cases); index 1% high and 3% (34 cases); dielectric constant κ 3% low and 37% (76 cases); Tauc gap 13% low and 23% (31 cases, and 1 with no value). Over amorphous materials of all sorts, they were 1% high and 2% for 50 bond lengths, and 1% high and 13% for 53 coordination numbers. No formation energy or thermal conductivity was compared.", "properties": {"density": {"bar": "met", "least_change_taken_as_resolved": "12%"}, "Young's modulus": {"bar": "missed, with an error in a change of 21% (23% among films), against a bar of 11% and 64% for predicting no change", "least_change_taken_as_resolved": "26%"}, "refractive index": {"bar": "missed, with an error in a change of 4.1% among films, against a bar of 3.5% and 19% for predicting no change", "least_change_taken_as_resolved": "7%"}, "dielectric constant κ": {"bar": "missed, with an error in a change of 37% (45% among films), against a bar of 15% and 90% for predicting no change", "least_change_taken_as_resolved": "57%"}, "Tauc gap": {"bar": "missed, with an error in a change of 23%, against a bar of 9% and 39% for predicting no change", "least_change_taken_as_resolved": "26%"}, "mean bond length": {"bar": "missed, with an error in a change of 2.7% among films, against a bar of 2% and 22% for predicting no change", "least_change_taken_as_resolved": "4%"}, "mean coordination number": {"bar": "missed, with an error in a change of 13% (15% among films), against a bar of 10% and 69% for predicting no change", "least_change_taken_as_resolved": "17%"}}}, "atoms_in_the_cell": {"Al": 17, "O": 65, "P": 7, "Si": 11}, "density_g_per_cm3": 2.597, "youngs_modulus_gpa": 84.487, "mean_coordination": 4.257, "mean_bond_length_angstrom": 1.695, "formation_energy_ev_per_atom": -2.922, "static_dielectric_constant": 5.367, "refractive_index": 1.542, "tauc_gap_ev": 6.692, "bulk_modulus_gpa": 60.258, "shear_modulus_gpa": 33.359, "electronic_dielectric_constant": 2.349, "hse06_gap_between_levels_at_gamma_ev": 5.734, "failures": [], "structure_from_the_learned_potential": {"cubic_cell_side_angstrom": 10.905, "positions_angstrom": {"Al": [[3.378, 9.363, 3.847], [10.396, 0.476, 7.616], [7.114, 6.923, 1.416], [1.456, 0.259, 0.296], [8.127, 9.519, 3.055], [5.611, 1.392, 5.805], [2.491, 4.291, 4.285], [7.715, 9.842, 5.833], [10.408, 2.978, 1.524], [7.836, 10.409, 8.738], [1.811, 10.07, 6.792], [3.618, 8.115, 6.242], [3.425, 1.698, 8.43], [10.04, 0.666, 5.091], [5.851, 9.749, 1.455], [3.429, 2.523, 0.243], [1.797, 7.591, 8.896]], "O": [[0.28, 6.859, 1.955], [6.03, 6.643, 2.731], [2.552, 0.43, 3.322], [4.663, 8.462, 0.941], [10.46, 3.971, 2.964], [5.97, 6.276, 5.233], [6.635, 2.117, 0.622], [4.675, 10.295, 2.848], [7.555, 8.313, 6.78], [1.965, 5.883, 9.105], [0.741, 3.512, 8.192], [2.135, 2.877, 3.255], [3.536, 3.711, 8.513], [8.848, 10.345, 4.539], [7.051, 0.987, 9.174], [2.044, 8.43, 3.271], [0.249, 10.551, 6.12], [1.973, 1.735, 10.119], [9.613, 8.541, 2.833], [2.672, 9.986, 0.781], [6.735, 2.766, 5.581], [6.282, 10.777, 6.013], [4.246, 4.482, 4.546], [7.265, 0.09, 2.288], [9.068, 9.492, 9.667], [4.537, 1.829, 9.897], [10.393, 4.428, 5.74], [3.527, 6.307, 6.056], [4.491, 8.102, 4.427], [3.039, 9.703, 5.533], [6.585, 9.161, 8.886], [0.362, 10.068, 8.536], [0.226, 7.957, 9.695], [3.064, 4.183, 0.089], [4.901, 2.115, 7.338], [0.024, 3.449, 10.848], [9.899, 6.336, 4.027], [6.792, 5.975, 0.022], [2.53, 0.531, 7.644], [9.091, 1.906, 1.572], [10.354, 1.441, 9.136], [4.634, 1.587, 4.372], [8.765, 6.377, 1.805], [5.285, 4.708, 6.798], [2.137, 5.715, 3.337], [5.561, 10.699, 0.086], [7.251, 8.684, 1.587], [6.196, 4.097, 9.038], [2.518, 7.334, 1.032], [3.067, 8.43, 9.823], [7.072, 8.631, 4.255], [8.897, 2.006, 4.577], [0.099, 10.134, 0.104], [4.005, 1.782, 1.678], [6.71, 6.668, 8.396], [1.858, 3.615, 5.786], [5.046, 8.156, 7.25], [7.001, 2.614, 3.091], [8.198, 4.378, 4.345], [1.014, 1.486, 1.6], [2.141, 8.334, 7.335], [0.277, 1.222, 3.887], [10.574, 1.939, 6.489], [8.736, 10.75, 7.241], [4.496, 5.925, 9.576]], "P": [[3.256, 8.575, 0.41], [9.826, 7.068, 2.632], [10.576, 9.379, 9.732], [6.452, 8.097, 7.808], [4.71, 5.466, 5.598], [7.712, 2.902, 4.442], [1.482, 1.53, 3.106]], "Si": [[1.822, 7.046, 2.518], [5.112, 3.623, 7.94], [5.949, 7.472, 4.075], [0.464, 3.364, 6.546], [6.023, 1.158, 10.367], [4.167, 0.946, 3.023], [3.166, 5.007, 9.615], [9.819, 4.706, 4.253], [0.401, 2.637, 9.529], [7.557, 1.642, 1.863], [6.098, 5.685, 9.558]]}}, "structure_relaxed_by_dft": {"cubic_cell_side_angstrom": 10.898, "positions_angstrom": {"Al": [[3.365, 9.369, 3.851], [10.391, 0.48, 7.605], [7.103, 6.919, 1.415], [1.469, 0.258, 0.299], [8.12, 9.519, 3.057], [5.6, 1.387, 5.819], [2.499, 4.285, 4.274], [7.713, 9.835, 5.824], [10.417, 2.979, 1.528], [7.832, 10.402, 8.734], [1.797, 10.061, 6.796], [3.606, 8.108, 6.239], [3.402, 1.695, 8.447], [10.037, 0.668, 5.081], [5.845, 9.746, 1.455], [3.43, 2.529, 0.258], [1.785, 7.589, 8.891]], "O": [[0.276, 6.86, 1.951], [6.026, 6.63, 2.733], [2.557, 0.421, 3.319], [4.668, 8.459, 0.919], [10.451, 3.971, 2.967], [5.96, 6.273, 5.238], [6.638, 2.124, 0.62], [4.673, 10.283, 2.841], [7.537, 8.302, 6.762], [1.954, 5.883, 9.092], [0.752, 3.504, 8.187], [2.126, 2.864, 3.265], [3.522, 3.702, 8.52], [8.839, 10.346, 4.534], [7.052, 0.991, 9.16], [2.045, 8.427, 3.255], [0.246, 10.546, 6.109], [1.979, 1.732, 10.112], [9.607, 8.543, 2.829], [2.679, 9.975, 0.778], [6.728, 2.754, 5.575], [6.28, 10.766, 6.022], [4.253, 4.487, 4.524], [7.26, 0.097, 2.29], [9.067, 9.5, 9.665], [4.536, 1.838, 9.902], [10.405, 4.435, 5.738], [3.521, 6.302, 6.047], [4.481, 8.1, 4.425], [3.026, 9.696, 5.535], [6.591, 9.145, 8.872], [0.359, 10.057, 8.522], [0.224, 7.961, 9.702], [3.037, 4.18, 0.099], [4.885, 2.103, 7.343], [0.034, 3.443, 10.845], [9.888, 6.345, 4.02], [6.794, 5.979, 0.015], [2.501, 0.536, 7.649], [9.103, 1.901, 1.571], [10.347, 1.435, 9.127], [4.623, 1.576, 4.389], [8.758, 6.385, 1.803], [5.258, 4.688, 6.786], [2.138, 5.703, 3.319], [5.573, 10.694, 0.081], [7.241, 8.679, 1.597], [6.197, 4.091, 9.025], [2.525, 7.331, 1.021], [3.06, 8.429, 9.809], [7.066, 8.629, 4.253], [8.898, 2.015, 4.586], [0.107, 10.139, 0.098], [4.015, 1.789, 1.686], [6.688, 6.661, 8.378], [1.877, 3.611, 5.78], [5.036, 8.148, 7.247], [7.013, 2.624, 3.088], [8.194, 4.378, 4.363], [1.031, 1.482, 1.598], [2.135, 8.325, 7.331], [0.276, 1.201, 3.866], [10.581, 1.938, 6.478], [8.732, 10.732, 7.238], [4.488, 5.907, 9.575]], "P": [[3.26, 8.571, 0.4], [9.819, 7.071, 2.627], [10.573, 9.384, 9.726], [6.441, 8.087, 7.793], [4.701, 5.459, 5.591], [7.712, 2.902, 4.446], [1.484, 1.518, 3.105]], "Si": [[1.825, 7.039, 2.503], [5.097, 3.615, 7.939], [5.94, 7.467, 4.077], [0.479, 3.363, 6.541], [6.022, 1.166, 10.355], [4.174, 0.945, 3.027], [3.146, 5.0, 9.615], [9.815, 4.711, 4.258], [0.403, 2.631, 9.522], [7.564, 1.647, 1.86], [6.093, 5.677, 9.549]]}}, "run_times": ["melt and quench on the learned potential PET-MAD-S 1.6 (with VASP's single points, to correct its pressure), 6 runs (100 to 102 atoms): 4,666 to 7,770 s each on 4 vCPUs (AMD EPYC).", "r²SCAN+rVV10 relaxation in VASP, 6 runs (100 to 102 atoms): 278 to 462 s each on 16 vCPUs (AMD EPYC, Intel Xeon).", "r²SCAN response to a field in VASP, 4 runs (100 to 102 atoms): 704 to 1,426 s each on 16 vCPUs (AMD EPYC, Intel Xeon).", "r²SCAN response to a field in VASP (again, by damped steps, as the Born charges had missed their sum rule), 3 runs (100 atoms): 2,032 to 2,196 s each on 16 vCPUs (AMD EPYC).", "r²SCAN+rVV10 force constants in VASP, 4 runs (100 to 102 atoms): 423 to 624 s each on 16 vCPUs (AMD EPYC, Intel Xeon).", "r²SCAN+rVV10 elastic constants in VASP, 6 runs (100 to 102 atoms): 629 to 1,201 s each on 16 vCPUs (AMD EPYC, Intel Xeon).", "HSE06 levels in VASP, 4 runs (100 to 102 atoms): 85 to 189 s each on 16 vCPUs (AMD EPYC).", "r²SCAN optical spectrum in VASP, 4 runs (100 to 102 atoms): 405 to 799 s each on 16 vCPUs (AMD EPYC, Intel Xeon)."]}